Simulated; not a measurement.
{"formula": "InGa3O6", "space_group": "Cm", "property": "orbital make-up of the electronic states", "method": {"name": "r²SCAN, with Löwdin's projections of the states", "program": "our DFT code", "known_error": "In our tests on 61 crystals, our DFT code and VASP agreed within 0.05 eV on a centre and 1 point on a share nine times in ten, but another choice of orbitals often changes a share by 10 to 60% of itself, and typically moves a centre by 0.1 eV, or by 0.3 for an early metal's d and 0.7 for a metal's p."}, "notes": ["Our DFT code projects the states on free atoms' orbitals, made orthogonal by Löwdin's method, and our own script averages over energy, so counts and shares are approximate.", "A shell's centre is the mean energy of the middle 80% of its filled states, over all its element's atoms, and its marks are the means around their 10% and 90% points. Its count includes its share of the bonds, so a formally empty shell has one too.", "What a shell has below the lowest energy that is counted, as in the 2s bands of N, O and F, is left out, so its count can be short.", "Energies are from the valence-band top, and states are counted down to −12 eV, or −17 for In 5s and Ga 4s. A shell may have gaps between its marks, so its centre is a mean and needn't be a level. Weight in a distant band can pull a mark far out, and the centre too.", "The shares of the highest filled and the lowest empty state are means over any states that are degenerate with them. Those within 0.3 eV can differ, since a flatter band nearby can outweigh that state.", "The rest of the states lies in shells that aren't named, such as most elements' outer s, or in no orbital, as between the atoms.", "These states are calculated without spin–orbit coupling, which would split In 5p.", "The remaining notes are on the crystal's structure and ground state.", "The gap of an oxide of Zn, Cd, In or tetravalent Sn in r²SCAN is often half the real one."], "caution": "The crystal's structure or ground state is in some doubt; see the notes after the results.", "values": {"filled_shells": {"In 5s": {"electrons_per_atom": 0.5, "centre_eV": -4.59, "lower_mark_eV": -6.4, "upper_mark_eV": -2.6}, "In 5p": {"electrons_per_atom": 0.7, "centre_eV": -2.88, "lower_mark_eV": -5.0, "upper_mark_eV": -1.3}, "Ga 4s": {"electrons_per_atom": 0.5, "centre_eV": -5.72, "lower_mark_eV": -7.3, "upper_mark_eV": -3.3}, "Ga 4p": {"electrons_per_atom": 0.7, "centre_eV": -3.51, "lower_mark_eV": -5.6, "upper_mark_eV": -1.6}, "O 2p": {"electrons_per_atom": 4.9, "centre_eV": -2.38, "lower_mark_eV": -5.5, "upper_mark_eV": -0.4}}, "shares_within_0.3_eV_of_the_valence_band_top_percent": {"O 2p": 95, "Ga 4p": 1, "the rest": 4}, "shares_within_0.3_eV_of_the_conduction_band_bottom_percent": {"Ga 4s": 42, "In 5s": 18, "O 2p": 7, "Ga 4p": 4, "In 5p": 1, "the rest": 28}, "shares_of_the_highest_filled_state_percent": {"O 2p": 94, "Ga 4p": 1, "the rest": 5}, "shares_of_the_lowest_empty_state_percent": {"Ga 4s": 46, "In 5s": 20, "O 2p": 2, "Ga 4p": 2, "the rest": 29}}, "structure": {"cell": {"a": 11.506, "b": 3.174, "c": 6.763, "beta": 109.02}, "sites": [["In", "2a", 0, 0, 0], ["Ga", "2a", 0.2506, 0, 0.656], ["Ga", "2a", 0.4943, 0, 0.5226], ["Ga", "2a", 0.7876, 0, 0.2452], ["O", "2a", 0.3602, 0, 0.9164], ["O", "2a", 0.3065, 0, 0.4133], ["O", "2a", 0.6669, 0, 0.5822], ["O", "2a", 0.6329, 0, 0.074], ["O", "2a", 0.9572, 0, 0.291], ["O", "2a", 0.9924, 0, 0.6826]], "relaxed_in": "r²SCAN", "starting_structure": "a calculated one from the Alexandria database"}, "ground_state": {"method": "r²SCAN", "program": "our DFT code", "energy_above_hull_meV_per_atom": 96, "magnetic_order": "none"}, "notes_on_the_results": {"notes": ["The remaining notes are on the crystal's structure and ground state.", "The crystal's relaxation moved far from the starting structure."]}, "run_times": {"this_property": ["Our DFT code, r²SCAN single point with density of states (10 atoms, 256 k-points, 2,916-point k-mesh for the density of states): 38 s on 16 vCPUs (AMD EPYC)."]}}